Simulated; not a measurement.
{"reaction": "[Co(C₃H₄N₂)(H₂O)₅]³⁺ + e⁻ ⇌ [Co(C₃H₄N₂)(H₂O)₅]²⁺", "what": "Reduction of Co(III) with 1 × pyrazole, at a net charge of +3, to Co(II), with no proton", "ligand": {"name": "pyrazole", "as_a_neutral_molecule": "C₃H₄N₂", "SMILES_without_its_movable_protons,_and_with_its_donors_numbered": "c1cc[n-:1][n:2]1"}, "about": "An equilibrium in water at 25 °C and infinite dilution, of the sort that decides what wet etches, cleans and polishes dissolve and keep in solution. A complex here has one central atom, and is given in its lowest form found, with whatever number of bound waters that has. Ions and ligands are crossed to fill series, so many of these species would really precipitate, polymerise or react further, or form too slowly to be seen, and none of that is considered.", "series": ["Reduction of M(III) with 1 × pyrazole, at a net charge of +3, to M(II), with no proton", "Reduction of Co(III) with 1 × L, at a net charge of +3, to Co(II), with no proton", "Reduction of Co(III) with n × pyrazole, at a net charge of +3, to Co(II), with no proton", "Reduction of Co(III) with 1 × pyrazole, at a net charge of q, to Co(II), with no proton"], "method": {"solvent": "There are two models of the water, both inside a continuum. The fuller one gives each solute 12 explicit outer waters, beyond any that are bound to its centre. The other has no outer waters. The continuum has no hydrogen bonds, and hydrates small or highly charged ions too weakly, so without outer waters a reaction that neutralises charge is often too favourable by many powers of ten.", "structures": "The learned potential OrbMol-v2, with a cheap continuum and corrections from DFT, searched the number of bound waters, the donors, the protons' places, the shape and the conformation. The lowest forms were then relaxed in B3LYP-D4 by PySCF, in C-PCM water with SMD's radii, with def2-SVP on H to F, def2-TZVP on heavier atoms (less the main groups' f functions), and diffuse functions on N, chalcogens and halogens. They were ranked by their free energy in ωB97M-V, the main method, less 8 kJ/mol for each bound water, which is our estimate of its gain from outer waters. The lowest was given outer waters, as were any close second and any likely form with one or two more bound waters, which may last only among outer ones. The lowest of those was then taken, by that method and the potential's vibrations, or by DFT's own where those were in doubt. It's used in every method. The model with no outer waters uses the form from which that cluster was begun, which needn't be its own lowest. Except under its clusters, a species is described below as it is with no outer waters.", "outer_waters": "The learned potential searched about 250 arrangements of the outer waters on that form, and B3LYP-D4 relaxed the whole of the likeliest cluster in which the solute keeps its protons and ligands. Its vibrations are from one-sided differences of DFT's forces, less the potential's estimate of their anharmonic error. A solute X has the chemical potential of X(H₂O)₁₂, less that of (H₂O)₁₂ at a twelfth of the liquid's concentration. One minimum so stands for the liquid's many arrangements. Bound waters may come off as it relaxes, which leaves more than 12 outer ones, and those further ones are subtracted at water's own chemical potential. The solute's conformation isn't searched again among the waters, so it may keep an inner hydrogen bond that they would really open. A free ligand, or an ion with only water's ligands, usually has the mean of two or three independent searches. Any CCSD(T) value with outer waters is ωB97M-V's, plus what CCSD(T) changes in the reaction without them, in which each proton is for this counted as H₃O⁺ less H₂O. There is none if a species has another form among the waters.", "free_energies": "All methods share the terms for nuclear motion: a rigid rotor with B3LYP-D4's unscaled harmonic vibrations, from differences of its forces, with Grimme's free-rotor entropy for modes under about 100 cm⁻¹. Small imaginary wavenumbers, which waters' nearly free turns often give, count as real. The terms include the spin's multiplicity and the symmetry number, which for a complex and its clusters is that of its donors on the nearest ideal polyhedron, halved if it's chiral and its ligand isn't. A linear complex has the whole molecule's, if that is larger. Other forms, conformers and orbital degeneracy aren't counted. Solutes are at 1 mol/L, and water is the pure liquid.", "stand_ins": "So it searched again, with a closed-shell element standing in for the centre, for the forms of [Co(C₃H₄N₂)(H₂O)₅]³⁺. DFT relaxed both results with the real element, and the second was taken if it was clearly lower or a new form.", "energies": "Final energies are single points by PySCF, in the def2-TZVPD basis with density fitting, in SMD's continuum of water at 25 °C, with SMD18's radii for Br and I and at least 2 Å for each metal. Elements past Kr have def2's scalar-relativistic core potentials, and there is no other relativity, no spin–orbit coupling and no counterpoise correction. The second continuum is C-PCM, with 1.2 times the van der Waals radii (1.32 Å for H, and at least 2.4 Å for metals) and no surface tensions. The values in a vacuum are on the same structures. There most ions with two or more negative charges don't bind their last electrons, which only the basis holds in. Open shells are unrestricted. Several fillings of the centre's open shell were tried where its levels lie close. ", "water": "With outer waters, a water molecule's chemical potential is the step from (H₂O)₁₂ to (H₂O)₁₃, by the means of about 16 searches of each. Without them, it's that of one molecule in the continuum, at 55.34 mol/L.", "protons": "With outer waters, the proton's chemical potential is calculated, as the step from (H₂O)₁₂ to H⁺(H₂O)₁₂. Without them it isn't calculated: its hydration free energy is −1112.5 kJ/mol, which Tissandier and colleagues derived from measurements (as given by Kelly, Cramer and Truhlar, J. Phys. Chem. B 111, 408).", "electrons": "The electron is at the standard hydrogen electrode, with H₂ gas at 1 bar calculated in the same method.", "properties": "Charges, spins and Wiberg's bond orders are of ωB97M-V's orbitals in SMD, in intrinsic atomic orbitals that are built on the free atoms' Hartree–Fock orbitals. The frontier levels are that calculation's too, where the lowest empty one is often a diffuse state, and the dipole is about the centre of mass.", "tests": "Of 464 species that were searched again with twice the starts, 13 came out over 14 kJ/mol lower with outer waters, which is 2.5 powers of ten in a constant, and 13 as much higher. The largest fall was 25 kJ/mol. Of 925 searches of outer waters on ions that had several, 1 ended over 25 kJ/mol above their middle one, or the lower of two. Such a stray is left out, but wouldn't be noticed in a complex with a ligand, which nearly always has only one. In 189 reactions with no outer waters, ωB97M-V/def2-QZVPPD was 2.9 kJ/mol from the main method on average (4.2% of their free energies' mean size). In 189 reactions with no outer waters, ωB97M-V by Psi4 was 0.9 kJ/mol from the main method on average (1.3% of their free energies' mean size).", "runs": "The runs below include those on rival forms, whose warnings needn't apply to the forms that are used."}, "results": [{"model": "with 12 outer waters", "equation": "[Co(C₃H₄N₂)(H₂O)₅]³⁺ + e⁻ ⇌ [Co(C₃H₄N₂)(H₂O)₅]²⁺", "known_error": "Against 76 potentials that were measured, or follow from measured constants, ωB97M-V's values with 12 outer waters were 0.20 V off on average (34% of their mean size), with a mean error of +0.12. The other methods' average misses were: PBE0-D3(BJ) 0.19, r²SCAN-D4 0.31, CCSD(T) 0.08 (on 12). Between like-charged cases that differ only in the ion or the ligand, the 104 changes were off by 35% of their measured mean size, and 96% of the 83 of 0.2 V or more had the right sign. Within one oxidation state, the 46 changes were off by 14% of their measured mean size, and 100% of the 35 of 0.2 V or more had the right sign. The check of ωB97M-V, whose marks were 0.3 V, 50% and 85%, was passed. For the 11 with this case's charges, the mean error was +0.10, with a standard deviation of 0.11. For the 7 with this ion, the mean error was +0.07, with a standard deviation of 0.13. Too few have this ligand to give an error for those.", "scatter": "Independent searches of one solute's outer waters scatter by about 6 kJ/mol, which here is a standard deviation of about 0.08 in the value.", "standard potential against the hydrogen electrode, in V": {"ωB97M-V": 1.68, "PBE0-D3(BJ)": 1.9, "r²SCAN-D4": 0.95}, "agreement": "The 3 methods agree in sign, and span 0.95, or 57% of ωB97M-V's value. They share the structures and the model of the water, whose errors aren't in that spread."}, {"model": "with no outer waters", "equation": "[Co(C₃H₄N₂)(H₂O)₅]³⁺ + e⁻ ⇌ [Co(C₃H₄N₂)(H₂O)₅]²⁺", "known_error": "Against 76 potentials that were measured, or follow from measured constants, ωB97M-V's values with no outer waters were 0.47 V off on average (83% of their mean size), with a mean error of +0.43. The other methods' average misses were: PBE0-D3(BJ) 0.36, r²SCAN-D4 0.27, LC-ωPBE-D3(BJ) 0.44, CCSD(T) 0.29 (on 12). Between like-charged cases that differ only in the ion or the ligand, the 104 changes were off by 29% of their measured mean size, and 99% of the 83 of 0.2 V or more had the right sign. Within one oxidation state, the 46 changes were off by 18% of their measured mean size, and 100% of the 35 of 0.2 V or more had the right sign. The check of ωB97M-V, whose marks were 0.3 V, 50% and 85%, was missed. For the 11 with this case's charges, the mean error was +0.71, with a standard deviation of 0.29. For the 7 with this ion, the mean error was +0.54, with a standard deviation of 0.31. Too few have this ligand to give an error for those.", "standard potential against the hydrogen electrode, in V": {"ωB97M-V": 2.63, "PBE0-D3(BJ)": 2.64, "r²SCAN-D4": 1.81, "LC-ωPBE-D3(BJ)": 2.44}, "agreement": "The 4 methods agree in sign, and span 0.83, or 32% of ωB97M-V's value. They share the structures and the model of the water, whose errors aren't in that spread.", "in_another_continuum": {"ωB97M-V in C-PCM": 3.22}}], "free_energy's_parts_kJ_per_mol, with H₂ as the reductant": {"ωB97M-V energy in a vacuum": -104.0, "ωB97M-V SMD solvation": 1025.9, "the protons' cited hydration": -1112.5, "B3LYP-D4 nuclear motion, with spin and symmetry": -62.9, "total with no outer waters": -253.5, "ωB97M-V change to the model with outer waters": 91.3, "total with 12 outer waters": -162.2}, "species": [{"species": "[Co(C₃H₄N₂)(H₂O)₅]³⁺", "spin": "singlet", "spins_tried": ["singlet", "quintet"], "coordination_number": 6, "shape": "octahedral", "opposite_each_other": ["H₂O and H₂O", "H₂O and H₂O", "H₂O and ring N of C₃H₄N₂"], "bonds_to_the_centre": [{"donor": "ring N of C₃H₄N₂", "B3LYP-D4_lengths_Å": [1.907], "ωB97M-V_bond_orders": [0.47]}, {"donor": "H₂O", "B3LYP-D4_lengths_Å": [1.912, 1.914, 1.915, 1.922, 1.943], "ωB97M-V_bond_orders": [0.36, 0.36, 0.36, 0.35, 0.3]}], "ωB97M-V_charges_e": {"Co": 1.49, "C₃H₄N₂": 0.33, "H₂O, on average": 0.24}, "the_ligands'_movable_protons_are_on": {"ring N": 1}, "most_positive_proton": {"on": "O", "ωB97M-V_charge_e": 0.461, "B3LYP-D4_bond_length_Å": 0.976}, "ωB97M-V_levels_eV": {"highest filled": -10.28, "lowest empty": -1.488}, "ωB97M-V_dipole_D": 13.3, "ωB97M-V_SMD_solvation_energy_kJ_per_mol": -1888.3, "B3LYP-D4_zero_point_energy_kJ_per_mol": 540.9, "symmetry_number": 4, "searched": {"relaxations by the learned potential": 528, "constitutions ranked by DFT": 19, "forms that DFT began to relax": 19}, "B3LYP-D4_harmonic_wavenumbers_cm⁻¹": "14 73 111 146 158 190 198 204 220 227 239 244 256 260 270 296 315 337 436 457 474 511 521 584 621 631 638 653 657 665 691 782 820 830 870 883 885 904 918 946 966 1060 1078 1136 1218 1290 1405 1448 1528 1559 1577 1592 1600 1610 1616 3271 3282 3297 3569 3676 3679 3681 3688 3696 3748 3750 3755 3756 3763", "B3LYP-D4_atoms_Å": "Co 0.000 0.000 0.000; C 3.432 2.092 0.366; C 3.217 2.373 -0.981; C 2.025 1.714 -1.311; N 1.557 1.076 -0.226; N 2.418 1.315 0.781; H 4.224 2.384 1.053; H 3.838 2.975 -1.638; H 1.490 1.667 -2.255; O 0.459 -0.254 1.849; O -1.004 1.543 0.528; O -1.611 -1.055 0.253; O 1.019 -1.567 -0.413; O -0.459 0.279 -1.835; H -1.936 -1.502 -0.551; H -1.967 1.396 0.463; H -0.220 0.079 2.467; H -0.368 -0.520 -2.389; H 0.485 -2.301 -0.772; H 2.247 0.918 1.704; H -1.374 0.597 -1.962; H -0.813 2.351 0.014; H -1.531 -1.747 0.936; H 1.740 -1.414 -1.053; H 0.632 -1.184 2.091", "its_clusters_with_outer_waters": [{"hydrogen_bonds_given_to_the_outer_waters": 10, "hydrogen_bonds_taken_from_them": 0, "ωB97M-V_charge_on_them_e": 0.93, "B3LYP-D4_bonds_to_the_centre_Å": {"ring N of C₃H₄N₂": [1.919], "H₂O": [1.908, 1.923, 1.923, 1.926, 1.93]}, "ωB97M-V_chemical_potential_less_that_with_no_outer_waters_kJ_per_mol": -101.3}], "the_first_cluster's_B3LYP-D4_atoms_Å": "Co 0.000 0.000 0.000; C 3.495 1.944 0.597; C 3.589 1.891 -0.790; C 2.416 1.243 -1.214; N 1.673 0.929 -0.147; N 2.332 1.358 0.938; H 4.159 2.348 1.357; H 4.394 2.272 -1.413; H 2.079 0.993 -2.215; O 0.355 -0.267 1.871; O -0.815 1.660 0.471; O -1.643 -1.011 0.065; O 0.871 -1.680 -0.357; O -0.315 0.326 -1.869; H -2.504 -0.506 -0.031; H -1.678 1.634 0.984; H -0.437 -0.110 2.458; H -0.155 -0.488 -2.409; H 0.784 -1.956 -1.303; H 1.942 1.172 1.861; H -1.246 0.637 -2.082; H -0.933 2.324 -0.273; H -1.732 -1.605 0.859; H 1.850 -1.679 -0.133; H 0.640 -1.206 2.082; O -1.819 -2.616 2.219; H -2.345 -3.430 2.188; H -0.882 -2.884 2.378; O 0.362 -2.032 -2.986; H 1.073 -2.069 -3.645; H -0.301 -2.681 -3.272; O 1.966 -3.082 5.024; H 1.352 -3.493 5.654; H 2.212 -2.239 5.439; O -1.227 3.391 -1.481; H -1.719 4.171 -1.181; H -1.884 2.832 -1.955; O -6.228 -1.142 -0.038; H -6.113 -2.047 -0.370; H -6.540 -1.257 0.874; O -3.912 0.318 -0.218; H -4.746 -0.204 -0.127; H -3.821 0.885 0.584; O -1.806 -0.200 3.464; H -2.011 -1.132 3.218; H -1.661 -0.193 4.422; O -3.022 1.683 1.916; H -3.195 2.560 2.337; H -2.725 1.065 2.623; O -2.714 1.290 -2.405; H -3.299 0.952 -1.677; H -3.145 1.066 -3.243; O 0.891 -2.764 2.556; H 1.434 -3.279 1.940; H 1.290 -2.888 3.456; O -3.510 4.125 3.061; H -4.186 4.634 2.586; H -2.728 4.699 3.058; O 3.422 -1.756 0.319; H 3.942 -1.055 -0.107; H 3.497 -1.572 1.269"}, {"species": "[Co(C₃H₄N₂)(H₂O)₅]²⁺", "spin": "quartet", "spins_tried": ["quartet"], "ωB97M-V_⟨S²⟩": 3.755, "coordination_number": 6, "shape": "octahedral", "opposite_each_other": ["H₂O and H₂O", "H₂O and H₂O", "H₂O and ring N of C₃H₄N₂"], "bonds_to_the_centre": [{"donor": "ring N of C₃H₄N₂", "B3LYP-D4_lengths_Å": [2.073], "ωB97M-V_bond_orders": [0.23]}, {"donor": "H₂O", "B3LYP-D4_lengths_Å": [2.123, 2.124, 2.14, 2.143, 2.161], "ωB97M-V_bond_orders": [0.16, 0.16, 0.15, 0.15, 0.14]}], "ωB97M-V_charges_e": {"Co": 1.42, "C₃H₄N₂": 0.12, "H₂O, on average": 0.09}, "ωB97M-V_spin_on_the_centre": 2.79, "the_ligands'_movable_protons_are_on": {"ring N": 1}, "most_positive_proton": {"on": "O", "ωB97M-V_charge_e": 0.435, "B3LYP-D4_bond_length_Å": 0.971}, "ωB97M-V_levels_eV": {"highest filled": -9.788, "lowest empty": 0.371}, "ωB97M-V_dipole_D": 12.61, "ωB97M-V_SMD_solvation_energy_kJ_per_mol": -862.3, "B3LYP-D4_zero_point_energy_kJ_per_mol": 512.5, "symmetry_number": 4, "searched": {"relaxations by the learned potential": 704, "constitutions ranked by DFT": 29, "forms that DFT began to relax": 19}, "other_forms": [{"form": "[Co(C₃H₄N₂)(H₂O)₄]²⁺", "spin": "quartet", "shape": "trigonal bipyramidal", "donors": {"ring N of C₃H₄N₂": 1, "H₂O": 4}, "the_ligands'_movable_protons_are_on": {"ring N": 1}, "free_energy_above_it_with_no_outer_waters_kJ_per_mol": {"ωB97M-V": 26.8, "PBE0-D3(BJ)": 22.0, "r²SCAN-D4": 27.0, "LC-ωPBE-D3(BJ)": 20.5}}], "B3LYP-D4_harmonic_wavenumbers_cm⁻¹": "87i 28 50 69 84 96 103 114 123 132 136 143 148 152 158 171 205 214 242 285 308 320 334 366 381 388 399 409 525 553 559 564 583 601 640 691 780 892 922 934 958 1052 1067 1138 1201 1287 1397 1441 1515 1564 1579 1580 1581 1581 1586 3258 3268 3280 3578 3747 3750 3750 3751 3753 3823 3826 3827 3828 3830", "B3LYP-D4_atoms_Å": "Co 0.000 0.000 0.000; C -3.715 1.901 -0.584; C -2.942 3.047 -0.736; C -1.616 2.614 -0.550; N -1.587 1.298 -0.303; N -2.866 0.885 -0.330; H -4.789 1.736 -0.635; H -3.290 4.055 -0.951; H -0.690 3.183 -0.585; O 1.627 -1.347 0.347; O 1.434 1.314 -0.855; O -0.260 -0.989 -1.860; O 0.350 0.886 1.920; O -1.435 -1.394 0.817; H -3.080 -0.093 -0.140; H 2.301 -1.045 0.977; H 1.374 -2.236 0.646; H 2.327 0.946 -0.955; H 1.552 2.160 -0.392; H 0.438 -1.614 -2.113; H -1.097 -1.469 -1.974; H -0.424 0.949 2.503; H 1.049 0.479 2.457; H -1.259 -2.333 0.644; H -1.574 -1.327 1.775", "its_clusters_with_outer_waters": [{"hydrogen_bonds_given_to_the_outer_waters": 11, "hydrogen_bonds_taken_from_them": 3, "ωB97M-V_charge_on_them_e": 0.54, "B3LYP-D4_bonds_to_the_centre_Å": {"ring N of C₃H₄N₂": [2.097], "H₂O": [2.119, 2.145, 2.149, 2.167, 2.189]}, "ωB97M-V_chemical_potential_less_that_with_no_outer_waters_kJ_per_mol": -17.1}], "the_first_cluster's_B3LYP-D4_atoms_Å": "Co 0.000 0.000 0.000; C -3.629 2.214 -0.361; C -2.760 3.291 -0.211; C -1.484 2.707 -0.114; N -1.573 1.373 -0.194; N -2.880 1.094 -0.346; H -4.709 2.164 -0.479; H -3.014 4.348 -0.183; H -0.515 3.182 0.014; O 1.663 -1.369 0.390; O 1.358 1.265 -1.083; O -0.247 -0.950 -1.878; O 0.527 1.039 1.827; O -1.270 -1.428 0.974; H -3.206 0.119 -0.433; H 2.135 -1.107 1.217; H 1.290 -2.271 0.566; H 2.019 0.710 -1.546; H 1.850 1.905 -0.522; H 0.620 -1.188 -2.257; H -0.864 -1.707 -2.058; H -0.215 1.350 2.396; H 1.162 0.530 2.384; H -0.793 -2.294 1.059; H -1.596 -1.177 1.881; O -1.655 1.980 3.205; H -2.192 2.516 2.598; H -1.561 2.515 4.009; O 0.864 -5.287 3.020; H 0.381 -5.062 3.831; H 1.799 -5.246 3.276; O -1.989 -2.949 -2.344; H -2.353 -2.981 -3.261; H -2.710 -2.618 -1.761; O 2.359 2.857 0.922; H 1.620 2.384 1.376; H 2.159 3.803 0.988; O -2.310 -0.699 3.330; H -2.127 0.267 3.385; H -1.878 -1.083 4.108; O 2.601 -0.991 -2.142; H 3.440 -1.336 -2.483; H 2.526 -1.297 -1.210; O 2.665 -0.375 2.730; H 3.399 0.286 2.624; H 2.862 -0.890 3.526; O 4.439 1.618 2.245; H 5.131 1.381 1.609; H 3.791 2.158 1.732; O 0.278 -3.623 0.896; H 0.015 -4.194 0.130; H 0.482 -4.220 1.653; O -0.574 -5.020 -1.276; H 0.143 -5.231 -1.893; H -1.102 -4.313 -1.725; O -3.537 -1.712 -0.466; H -2.762 -1.752 0.151; H -4.291 -2.071 0.025; O -2.996 -3.038 -4.907; H -2.843 -3.890 -5.344; H -2.581 -2.386 -5.494"}], "run_times": ["a search by a learned potential (OrbMol-v2, with a cheap continuum), with single points and forces by B3LYP-D4 in C-PCM water in PySCF, 4 runs (25 to 28 atoms): 538 to 3,359 s each on 8 vCPUs (AMD EPYC, Intel Xeon).", "relaxation of the likeliest forms by B3LYP-D4 in C-PCM water, in PySCF, 3 runs (22 to 25 atoms): 384 to 834 s each on 8 vCPUs (AMD EPYC, Intel Xeon).", "a search by a learned potential (OrbMol-v2, with a cheap continuum and a closed-shell stand-in for the centre), with single points and forces by B3LYP-D4 in C-PCM water in PySCF (25 atoms): 732 s on 8 vCPUs (AMD EPYC).", "relaxation of the likeliest forms by B3LYP-D4 in C-PCM water, in PySCF, 4 runs (25 to 28 atoms): 310 to 5,127 s each on 16 vCPUs (AMD EPYC).", "a search by a learned potential (OrbMol-v2, with a cheap continuum), with single points by B3LYP-D4 in C-PCM water in PySCF, 3 runs (3 to 28 atoms): 18 to 1,100 s each on 8 vCPUs (AMD EPYC).", "relaxation of the likeliest forms by B3LYP-D4 in C-PCM water, in PySCF (3 atoms): 17 s on 4 vCPUs (AMD EPYC).", "vibrations by B3LYP-D4 in C-PCM water, in PySCF, 2 runs (2 to 3 atoms): 5 to 7 s each on 4 vCPUs (AMD EPYC).", "def2-TZVPD single points in PySCF, in four functionals in SMD water, and in ωB97M-V also in C-PCM and a vacuum, 14 runs (2 to 25 atoms): 5 to 2,082 s each on 4 vCPUs (AMD EPYC, Intel Xeon).", "vibrations by B3LYP-D4 in C-PCM water, in PySCF, 3 runs (22 to 25 atoms): 744 to 878 s each on 16 vCPUs (AMD EPYC).", "a search of outer waters by a learned potential (OrbMol-v2, with a cheap continuum), 2 runs (61 atoms): 795 to 1,332 s each on 32 vCPUs (AMD EPYC, Intel Xeon).", "relaxation with outer waters by B3LYP-D4 in C-PCM water, in PySCF (61 atoms): 1,664 s on 16 vCPUs (AMD EPYC).", "vibrations with outer waters by B3LYP-D4 in C-PCM water, in PySCF, 8 runs (61 atoms): 1,732 to 2,965 s each on 32 vCPUs (AMD EPYC, Intel Xeon).", "def2-TZVPD single points in PySCF, in three functionals in SMD water, 2 runs (61 atoms): 997 to 1,398 s each on 32 vCPUs (AMD EPYC).", "relaxation with outer waters by B3LYP-D4 in C-PCM water, in PySCF (61 atoms): 1,368 s on 32 vCPUs (AMD EPYC).", "relaxation by B3LYP-D4 in C-PCM water, in PySCF (2 atoms): 17 s on 4 vCPUs (AMD EPYC)."]}